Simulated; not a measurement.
{"formula": "MgZn3Se4", "space_group": "I-42m", "property": "doping limits", "method": {"name": "r²SCAN supercells of the charged native defects, at one k-point, corrected for their size, and set against HSE06's band edges", "program": "VASP 6.6.1, with our DFT code for the band edges and the permittivity, and pydefect 0.10.1 for the correction", "known_error": "Where two crystals' limits differed by 0.75 eV or more, the one with the lower value had reached the higher measured carrier density in 26 of 26 p-type pairs, mostly against three oxides, and 36 of 47 n-type ones, and in wide gaps the limits can be too hopeful by 0.7 eV or more."}, "notes": ["The limits are from vacancies of Mg, Zn and Se; interstitial Mg, Zn and Se; the antisites Se on Mg, Se on Zn, Mg on Se and Zn on Se. Net charges are in brackets, with any spin. With its electrons paired, each is taken at its usual charges, or, if it has none, at growing charges of both signs, up to one that is too great for it, and beyond 4 only as far as its ions' full charges lead. Unpaired electrons are tried where one of those states has a level for them. A listed state needn't be the defect's stable one anywhere in the gap, and at a high charge may include carriers that the host traps beside it. The supercell has 48 atoms, and its images lie 10.7 Å apart. There, at one mean-value k-point, away from Γ, VASP relaxed 59 defect structures with PBEsol, and then, with r²SCAN, each defect's best at each charge that it held. A relaxation stops, often at its first step in the second functional, once it is predicted to gain under 4 meV more in the first or 8 meV in the second, and that gain is counted. One that runs out of steps may have up to 50 meV left. The size correction (after Kumagai and Oba) uses a static permittivity of 8.7.", "A limit is the Fermi level at which the first of these native defects costs nothing, and says nothing of whether a dopant dissolves or is shallow.", "The remaining notes are on the crystal's structure and ground state.", "The gap in r²SCAN is typically 20 to 30% too narrow, by our tests."], "caution": "Some of these results are doubtful; see the notes after them.", "structure": {"cell": {"a": 5.739, "c": 11.464}, "sites": [["Mg", "2a", 0, 0, 0], ["Zn", "2b", 0, 0, 0.5], ["Zn", "4d", 0, 0.5, 0.25], ["Se", "8i", 0.2422, 0.2422, 0.3718]], "relaxed_in": "r²SCAN", "starting_structure": "a calculated one from the Alexandria database"}, "values": {"host_band_gap_eV": 2.68, "p_type_limit_above_valence_band_eV": -0.21, "n_type_limit_below_conduction_band_eV": -0.15, "growth_for_these_limits": "the best for each doping"}, "ground_state": {"method": "r²SCAN", "program": "our DFT code", "energy_above_hull_meV_per_atom": 11, "magnetic_order": "none"}, "notes_on_the_results": {"notes": ["Aligned by the mean electrostatic potential, HSE06's valence-band top lies 0.34 eV below r²SCAN's, and its conduction-band bottom 0.16 eV above r²SCAN's, whose gap is 2.18 eV with the supercell's settings. The chemical potentials are bounded by the crystal's competing phases, calculated in our DFT code with r²SCAN at 0 K. Any lower form of its own formula is ignored. These energies put the crystal 11 meV per atom above its competing phases of other formulas, which is within the functional's error, so it is taken as level with them, which narrows the chemical potentials' range or fixes them.", "p-type limit: −0.21 eV, counted from the valence-band top into the gap, and so inside the band. Only with the Fermi level there would interstitial Mg (2+) cost nothing. In a gap this wide, the error in that edge leaves it open whether p-type doping is hindered. This is with chemical potentials, counted from the elements at 0 K, of −2.91 eV for Mg, −1.67 eV for Zn and −0.03 eV for Se, in equilibrium with solid MgSe from the Materials Project, solid ZnSe from the Materials Project and solid MgSe₂ from the Materials Project.", "In that growth, with the Fermi level at the valence-band top, the formation energies, in the order in which the donors would pin it, are 0.41 eV for interstitial Mg (2+), 0.48 eV for interstitial Zn (2+), 0.57 eV for Se on Mg (2+), 0.74 eV for Se on Zn (2+), 0.90 eV for the Se vacancy (2+), 3.25 eV for Zn on Se (4+), 3.46 eV for Mg on Se (4+), 0.90 eV for Se on Mg (+, spin 1/2), 1.04 eV for Se on Zn (+, spin 1/2), 3.41 eV for Zn on Se (3+, spin 1/2), 3.61 eV for Mg on Se (3+, spin 1/2), 3.20 eV for Zn on Se (2+), 4.08 eV for Mg on Se (2+), 2.62 eV for interstitial Zn (+, spin 1/2), 4.66 eV for Zn on Se (+, spin 1/2) and 5.72 eV for Mg on Se (+, spin 1/2). Where a defect costs more at a greater charge, by these energies it never takes that charge with the Fermi level in the gap. Interstitial Mg (2+) has 4 Se at 2.46 to 2.50 Å.", "n-type limit: −0.15 eV, counted from the conduction-band bottom into the gap, and so inside the band. Only with the Fermi level there would the Mg vacancy (2−) cost nothing. In a gap this wide, the error in that edge leaves it open whether n-type doping is hindered. This is with chemical potentials, counted from the elements at 0 K, of −1.24 eV for Mg, 0.00 eV for Zn and −1.70 eV for Se, in equilibrium with elemental Zn, solid MgSe from the Materials Project and solid ZnSe from the Materials Project.", "In that growth, with the Fermi level at the conduction-band bottom, the formation energies, in the order in which the acceptors would pin it, are 0.29 eV for the Mg vacancy (2−), 0.35 eV for the Zn vacancy (2−), 2.28 eV for the Se vacancy (2−), 5.88 eV for Zn on Se (4−), 4.46 eV for Zn on Se (3−, spin 1/2), 3.01 eV for Zn on Se (2−), 7.56 eV for Mg on Se (4−), 3.89 eV for Se on Mg (2−), 3.99 eV for interstitial Se (2−), 4.36 eV for Mg on Se (2−), 2.20 eV for the Mg vacancy (−, spin 1/2), 2.26 eV for the Se vacancy (−, spin 1/2), 2.26 eV for the Zn vacancy (−, spin 1/2), 2.63 eV for Zn on Se (−, spin 1/2), 4.00 eV for interstitial Se (−, spin 1/2), 4.12 eV for Mg on Se (−, spin 1/2) and 4.43 eV for Se on Mg (−, spin 1/2). Where a defect costs more at a greater charge, by these energies it never takes that charge with the Fermi level in the gap. For Se on Mg (4−) there is only a rough estimate from PBEsol, by which it would pin the Fermi level later. Around the Mg vacancy (2−), its 4 nearest Se (at first 2.56 Å away) move about 0.15 Å inwards.", "HSE06 often falls short in a gap this wide. DD-RSH-CAM, a hybrid whose exact exchange follows the crystal's screening in r²SCAN, puts the band edges 3.4 eV apart, by our DFT code and without spin–orbit coupling. With its edges in place of HSE06's, the same defects would give a p-type limit of 0.14 eV and an n-type limit of 0.21 eV. In our tests on four oxides and nitrides, published n-type limits lay within about 0.2 eV of DD-RSH-CAM's, and three p-type ones between the two hybrids'.", "Se on Mg (4+), Se on Mg (3+), Se on Zn (4+) and Se on Zn (3+) are left out, since each doesn't hold that charge here, and takes electrons from the valence band or from distant atoms. Mg on Se (3−) is left out, since it doesn't hold that charge here, and gives electrons to the conduction band or to distant atoms. Whether a defect holds a charge was tested only in PBEsol or r²SCAN, so a state that is left out might be held with the Fermi level between r²SCAN's band edge and HSE06's. Both limits lie beyond r²SCAN's own band edges, so such a state could pin the Fermi level sooner. A hole or an electron in a wide orbital that is made of a band's own states is taken to move with that band's edge from r²SCAN to HSE06. The formation energies above include that change, which is 0.34 eV for the Mg vacancy (−, spin 1/2), 0.34 eV for the Zn vacancy (−, spin 1/2), 0.32 eV for Mg on Se (4−) and 0.16 eV for Zn on Se (3−, spin 1/2)."]}, "run_times": {"this_property": ["Our DFT code, r²SCAN single point (8 atoms, 75 k-points): 8 s on 4 vCPUs (Intel Xeon 6975P-C).", "Our DFT code, HSE06 single point with band energies (8 atoms, 75 k-points, bands at 1 k-point): 45 s on 16 vCPUs (Intel Xeon).", "Our DFT code, r²SCAN single point with band energies (8 atoms, 5×5×5 k-mesh, bands at 4 k-points): 6 s on 4 vCPUs (Intel Xeon 6975P-C).", "Our DFT code, r²SCAN DFPT Γ-point phonons, permittivity and Born charges with their ground state (8 atoms, 75 k-points, further k-points of its own for the field's response): 2.3 min on 4 vCPUs (Intel Xeon Platinum 8488C).", "pydefect, finite-size charge corrections, 92 runs: 1 to 3 s each on 4 vCPUs (AMD EPYC), summing to 3.7 min.", "Our DFT code, r²SCAN DFPT permittivity and Born charges with their ground state (8 atoms, 75 k-points, further k-points of its own for the field's response): 36 s on 4 vCPUs (AMD EPYC 9R45).", "Our DFT code, RPA@r²SCAN dielectric matrix at one q-point with its ground state (8 atoms, 4 k-points, 788 empty bands, 150 eV screening cutoff): 10 s on 16 vCPUs (AMD EPYC).", "Our DFT code, DD-RSH-CAM single point (8 atoms, 75 k-points): 35 s on 16 vCPUs (Intel Xeon).", "Our DFT code, DD-RSH-CAM's screened stand-in single point with band energies (8 atoms, 75 k-points, bands at 1 k-point): 54 s on 16 vCPUs (AMD EPYC).", "Its runs, timed or not, include those on the perfect crystal, and any on an element, but not those behind its hull of competing phases."]}}